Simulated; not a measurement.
{"formula": "Sr3MgGe2", "space_group": "Ibam", "property": "Bader charges", "method": {"name": "r²SCAN, with Bader's analysis of the density", "program": "our DFT code", "known_error": "In our tests on over 100 crystals, our DFT code's and VASP's mean charges of an element differed by 0.01 e in the median, and by about 0.3 e at most, in perchlorates, where our DFT code's match a calculation with all the electrons."}, "notes": ["Sites are numbered by element in the order of the structure's list, and are given only where an element's atoms differ by 0.05 e or more.", "A Bader charge is not an oxidation state: in a salt it's usually smaller, and in an alloy it also counts how the atoms share the space.", "Our own script averages the atoms' charges, and gives any maximum of the density on a bond between two like atoms of a non-metal or metalloid to those atoms."], "structure": {"cell": {"a": 7.493, "b": 14.792, "c": 6.805}, "sites": [["Sr", "4a", 0, 0, 0.25], ["Sr", "8j", 0.1779, 0.3161, 0], ["Mg", "4b", 0.5, 0, 0.25], ["Ge", "8j", 0.2195, 0.6097, 0]], "relaxed_in": "r²SCAN", "starting_structure": "a calculated one from the Alexandria database"}, "values": {"mean_charges_e": {"Sr": 1.28, "Mg": 1.43, "Ge": -2.63}, "charges_of_unlike_sites_e": {"Sr1": 1.22, "Sr2": 1.31}, "mean_basin_volumes_Å3": {"Sr": 23.7, "Mg": 8.6, "Ge": 54.5}}, "ground_state": {"method": "r²SCAN", "program": "our DFT code", "energy_above_hull_meV_per_atom": 70, "magnetic_order": "none"}, "notes_on_the_results": {"notes": ["The remaining notes are on the crystal's structure and ground state.", "At its size, the gap in r²SCAN is typically 20 to 40% too narrow, by our tests, and can be under half the real one."]}, "run_times": {"this_property": ["Our DFT code, r²SCAN single point with Bader charges (12 atoms, 120 k-points): 15 s on 4 vCPUs (AMD EPYC)."]}}